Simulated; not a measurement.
{"formula": "YPd6Ga", "space_group": "P4/mmm", "property": "relaxed structure and formation energy", "method": {"name": "r²SCAN", "program": "dft", "known_error": "On alloys and other crystals with few anions or none in our tests, it missed measured formation enthalpies by 0.05 eV per atom and volumes by 1.5% on average. Its competing phases and elements may have used any of our builds. Put on one zero, their energies agreed within 0.13 meV per atom in nine of ten, but about one magnetic run in fifty ended in another state."}, "notes": ["A learned potential took the relaxation's first steps, and DFT finished it. No distortion of lower symmetry was looked for, except any that an order of spins or orbitals brings, so the crystal may be unstable against one.", "The hull is built from a list of measured and predicted phases of these elements, in the same method. Most of those were relaxed by a learned potential and then loosely by DFT, which in a few left the potential's cell as it was.", "In our tests the cohesive energies of 22 transition metals missed by 0.4 eV per atom on average, and a compound carries its elements' errors in proportion.", "The states at the Fermi level are averaged over about 0.1 eV.", "A label such as Pd1 counts that element's sites, in the structure's order.", "The formation energy is relative to hcp Y (ferromagnetic in r²SCAN, unlike the real metal; the moments lower that metal by about 40 meV per Y atom), fcc Pd (ferromagnetic in r²SCAN, unlike the real metal; the moments lower that metal by about 10 meV per Pd atom) and α-Ga.", "Our list of phases has no other structure of this formula, so none was compared."], "values": {"formation_energy_eV_per_atom": -0.668, "energy_above_hull_meV_per_atom": 26, "cohesive_energy_eV_per_atom": 4.61, "band_gap_eV": 0.0, "states_at_fermi_level_per_eV_per_atom": 0.57, "unenhanced_sommerfeld_coefficient_mJ_per_K2_per_mol_of_atoms": 1.35, "density_g_per_cm3": 10.38, "volume_Å3_per_atom": 15.95, "magnetic_order": "none", "dimensions_of_bonding": 3, "is_polar": false, "nearest_neighbours_Å": {"Pd–Ga": 2.71, "Pd–Pd": 2.71, "Y–Pd": 2.86}, "neighbours": {"Y": "12 Pd (4 at 2.86 and 8 at 2.91 Å) [cuboctahedron]", "Pd1": "4 Y at 2.86 Å and 8 Pd at 2.91 Å [cuboctahedron]", "Pd2": "8 Pd at 2.71 Å and 4 Ga at 2.86 Å [cuboctahedron]", "Pd3": "8 Pd (2 at 2.71, 4 at 2.86 and 2 at 2.91 Å), 2 Ga at 2.71 Å and 2 Y at 2.91 Å [cuboctahedron]", "Ga": "12 Pd (8 at 2.71 and 4 at 2.86 Å) [cuboctahedron]"}, "shortest_distances_of_other_pairs_Å": {"Y–Ga": 3.9}, "lowest_mixture_of_other_formulas": [{"formula": "YPd3", "space_group": "Pm-3m", "share_of_atoms": 0.5, "formation_energy_eV_per_atom": -0.883, "structure_is_from": "the Materials Project"}, {"formula": "Pd13Ga5", "space_group": "C2/m", "share_of_atoms": 0.375, "formation_energy_eV_per_atom": -0.558, "structure_is_from": "the Materials Project"}, {"formula": "Pd5Ga", "space_group": "Pnma", "share_of_atoms": 0.125, "formation_energy_eV_per_atom": -0.351, "structure_is_by_analogy": true}], "energy_above_that_mixture_meV_per_atom": 26}, "structure": {"cell": {"a": 4.044, "c": 7.802}, "sites": [["Y", "1a", 0, 0, 0], ["Pd", "1c", 0.5, 0.5, 0], ["Pd", "1d", 0.5, 0.5, 0.5], ["Pd", "4i", 0, 0.5, 0.2685], ["Ga", "1b", 0, 0, 0.5]], "relaxed_in": "r²SCAN", "before_relaxation": {"source": "a calculated one from the Alexandria database", "space_group": "P4/mmm", "cell": {"a": 4.065, "c": 7.929}, "sites": [["Y", "1a", 0, 0, 0], ["Pd", "1c", 0.5, 0.5, 0], ["Pd", "1d", 0.5, 0.5, 0.5], ["Pd", "4i", 0, 0.5, 0.2671], ["Ga", "1b", 0, 0, 0.5]]}}, "notes_on_the_results": {"notes": ["The relaxed crystal is itself among the listed phases, one from Alexandria.", "No lower state came from starting with parallel or opposed spins."]}, "run_times": {"relaxation_and_ground_state": ["The learned potential PET-MAD, first guess at the structure, which DFT may not use (8 atoms): 16 s on 4 vCPUs (AMD EPYC).", "r²SCAN single point, 10 runs: from 7 s (8 atoms, 294 k-points, light settings) to 34 s (16 atoms, 144 k-points, spin-polarised, light settings) on 4 vCPUs (AMD EPYC), summing to 2.7 min.", "r²SCAN single point (16 atoms, 144 k-points, spin-polarised, light settings): 14 s on 16 vCPUs (AMD EPYC).", "r²SCAN relaxation (8 atoms, 294 k-points, 4 steps): 14 s on 4 vCPUs (AMD EPYC).", "r²SCAN single point with band energies (8 atoms, 384 k-points, bands at 160 k-points): 15 s on 4 vCPUs (AMD EPYC).", "Together these used 17 vCPU-minutes."]}}